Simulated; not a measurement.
{"formula": "TiW4B6", "space_group": "Cmmm", "property": "surface energy and work function", "of": {"face": "(0 1 0)", "termination": "B, with W at 0.71 Å, W at 2.48 Å, B at 3.22 Å and B at 4.16 Å beneath it as cut"}, "method": {"name": "r²SCAN on a slab", "program": "dft", "known_error": "In our r²SCAN tests, work functions were 0.2 eV too low on average and up to 0.7 (37 faces of 16 crystals), and five elements' mean surface energies within 21% of measurement; compounds' are untested."}, "notes": ["The surface stress is rough: in our test on one face of a metal, it went from 0.8 to 1.9 N/m with the mesh and the thickness.", "The cut breaks 41.1 W–B (2.36 Å), 20.6 B–B (1.85 Å) and 20.6 W–W (2.90 Å) bonds per nm², for the two new faces together.", "The slab is bare and stoichiometric. A learned potential (PET-OMat) chose its cut and starting positions, from which r²SCAN relaxed it. A reconstruction may have been missed, and no other thickness was tried.", "The values leave out spin–orbit coupling."], "values": {"surface_energy_J_per_m2": 2.69, "work_function_eV": 4.5, "tensile_surface_stress_averaged_over_directions_N_per_m": 4.6, "outer_atoms_move_out_from_slab_middle_A": {"B": -0.24}}, "structure": {"cell": {"a": 3.075, "b": 22.217, "c": 3.165}, "sites": [["Ti", "2a", 0, 0, 0], ["W", "4i", 0, 0.3848, 0], ["W", "4j", 0, 0.1947, 0.5], ["B", "4i", 0, 0.2732, 0], ["B", "4j", 0, 0.0816, 0.5], ["B", "4j", 0, 0.4606, 0.5]], "relaxed_in": "r²SCAN", "starting_structure": "a guess, made by putting other elements into another crystal's structure, and relaxing or resizing it with learned potentials", "slab": {"atoms": 11, "thickness_A": 11.1, "surface_cell": {"a": 3.07, "b": 3.16, "gamma": 90.0}}}, "ground_state": {"method": "r²SCAN", "program": "dft", "energy_above_hull_meV_per_atom": 10, "magnetic_order": "none"}, "run_times": {"this_property": ["The learned potential PET-OMat, first guess at the structure, which DFT may not use (11 atoms): 9 s on 4 vCPUs (Intel Xeon).", "The learned potential PET-OMat, screening and relaxations of candidate slabs, 4 runs (at most 112 atoms): from 22 s (1 face) to 3.9 min (15 faces) on 16 vCPUs, summing to 6.0 min.", "r²SCAN relaxation in a fixed cell, 4 runs (cell with vacuum): from 12 s (11 atoms, 144 k-points, 5 steps) to 2.4 min (88 atoms, 24 k-points, 6 steps) on 16 vCPUs, summing to 5.0 min.", "r²SCAN single point (11 atoms, 324 k-points, cell with vacuum): 24 s on 4 vCPUs (Intel Xeon).", "r²SCAN single point, 7 runs: from 13 s (11 atoms, 1,890 k-points) to 1.7 min (88 atoms, 45 k-points, cell with vacuum) on 16 vCPUs, summing to 4.8 min.", "Together these used 4.3 vCPU-hours.", "These runs were for 4 cuts of its faces together."]}}